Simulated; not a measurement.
{"material": "Al0.67Sc0.33N with Y on 8.33% of the cation sites, stress-free", "series": ["Wurtzites with 4 Y on cation sites, in a cell of 48 formula units, stress-free: the host changes", "Al0.67Sc0.33N with 4 X on cation sites, in a cell of 48 formula units, stress-free: the element X changes", "Al0.67Sc0.33N with n Y on cation sites, in a cell of 48 formula units, stress-free: the number n changes"], "method": "Plane-wave PAW DFT in our DFT code, with static nuclei, in a neutral periodic cell of 48 formula units, Al28Sc16Y4N48. Structures were searched with the learned potential PET-MAD, which also proposed the steps, and relaxed on r²SCAN+rVV10's forces at the k-point (¼, ¼, ¼). Values in r²SCAN, PBEsol and LDA are each relaxed again in that functional, on its own lattice, and HSE06's are single points on the r²SCAN+rVV10 structures. Energies, gaps and charges are taken on four k-points that include Γ, after a search for lower electronic states, which also tries spin in the main method, and in the others if the gap is narrow. A gap is between the last filled and the first empty level there, a defect's included. The smooth cutoff is centred at 570 eV, or 510 eV in HSE06. The cell's size and c/a are free, and it keeps its hexagonal shape. The cations are in one fixed quasi-random arrangement. Coordinations are Hoppe's effective ones, with their weighted bond lengths. The dopants' and vacancies' sites aren't searched again in the reversed state, so it can differ in energy. Uniform reversal is a climbing elastic band on which the columns of atoms along c are held in step. The atoms are otherwise free. A barrier is its top over the starting state. That top wasn't tested for a second unstable direction, so a lower way may lie beside it. The polarisation is half the charge that a reversal moves along c, by Berry phases. Those phases, and the images' and the reversed state's energies, are at (¼, ¼, ¼). The steepest slope is the field along c at which the band's own path would run downhill throughout. Nothing is relaxed in a field, so it only estimates the intrinsic coercive field. Real films switch by nuclei and moving walls, at lower fields. The free path holds no atoms, and its barrier depends on the cell's size. It was searched with PET-MAD, on which its way between the saddles rests. The other methods have only the saddle that is highest in the main one.", "known_errors": ["The checks against measurements give mean differences, for r²SCAN+rVV10 unless another method is named. Our marks were set beforehand. A value's is in brackets, and changes between compositions or stresses have to be within 50% of their size, with 80% going the right way.", "The polarisation, against the remanent one of AlScN, AlBN, AlYN, AlGdN, GaScN and ZnMgO films: 7% off on 15 values (mark 10%); the changes are 37% off; 6 of 6 go the right way. This met our marks.", "The steepest slope of a uniform reversal's energy against its polarisation, in stress-free cells, against alloy films' coercive fields: 4.0 times as large on 9 values (mark 50%). This missed our marks. In clamped AlScN it's 6 times. Films switch by nuclei and moving walls.", "That slope's relative changes, against those of coercive fields: the changes are 39% off; 12 of 14 go the right way. This met our marks.", "Barriers have no measured values. Other dopants weren't checked, nor the effects of vacancies.", "VASP's r²SCAN+rVV10 differs by 1% on 6 barriers (of 228 meV per formula unit on average).", "In undoped crystals, on 24 barriers (of 409 meV per formula unit on average), the differences from the RPA are 3% for r²SCAN+rVV10, 4% for r²SCAN, 8% for PBEsol, 4% for LDA and 2% for HSE06.", "The free path is searched twice, the second time harder, and the lower sound one is kept. ", "Our DFT code warns that the Berry phases' mesh is coarse, but 2×2×4 k-points changed 7 polarisations by 0.2% at most.", "Another quasi-random arrangement of the dopants changed 12 uniform barriers by 4% on average, and 19 meV per formula unit at most."], "starting_state": {"r²SCAN+rVV10": {"a_A": 3.327, "c_A": 5.022, "c_over_a": 1.51, "mean_u": 0.3999, "least_and_most_buckling_of_a_column_A": [0.25, 0.64], "volume_per_cation_site_A3": 24.07, "by_element": {"Al": {"coordination": 4.0, "bond_A": 1.915, "bader_charge_e": 2.49}, "Sc": {"coordination": 4.0, "bond_A": 2.087, "bader_charge_e": 1.88}, "Y": {"coordination": 4.1, "bond_A": 2.215, "bader_charge_e": 1.96}, "N": {"coordination": 3.7, "bond_A": 1.97, "bader_charge_e": -2.24}}}, "gap_eV": {"r²SCAN+rVV10": 3.49, "HSE06": 4.33}}, "uniform_reversal": {"by the layered hexagonal structure": {"motion": "Each buckled layer flattens, and buckles the other way.", "barrier_meV_per_formula_unit": {"r²SCAN+rVV10": 89.9, "r²SCAN": 99.3, "PBEsol": 58.3, "LDA": 52.7, "HSE06": 87.1}, "polarisation_uC_per_cm2": {"r²SCAN+rVV10": 101.2, "r²SCAN": 102.3, "PBEsol": 98.6, "LDA": 98.4}, "steepest_slope_as_a_field_there_and_back_MV_per_cm": {"r²SCAN+rVV10": [12.6, 12.6], "r²SCAN": [13.6, 13.7], "PBEsol": [8.9, 8.9], "LDA": [8.5, 8.3]}, "reversed_state's_energy_meV_per_formula_unit": {"r²SCAN+rVV10": 4.3, "r²SCAN": 4.2, "LDA": 4.3}, "r²SCAN+rVV10": {"anions'_mean_travel_against_the_cations_A": 1.003, "effective_charge_of_an_anion_over_that_travel_e": -3.03, "images": {"charge_switched_uC_per_cm2": [0.0, 6.6, 15.5, 28.6, 47.5, 75.6, 116.1, 136.8, 158.7, 174.7, 186.4, 195.4, 202.4], "energy_meV_per_formula_unit": [0.0, 5.3, 20.5, 44.8, 71.1, 86.9, 89.1, 86.2, 70.4, 47.2, 25.4, 9.9, 4.3], "largest_force_left_eV_per_A": 0.04}}, "top": {"r²SCAN+rVV10": {"a_A": 3.482, "c_A": 4.394, "c_over_a": 1.262, "mean_u": 0.5131, "least_and_most_buckling_of_a_column_A": [-0.08, -0.02], "volume_per_cation_site_A3": 23.07, "by_element": {"Al": {"coordination": 4.3, "bond_A": 1.979}, "Sc": {"coordination": 4.7, "bond_A": 2.121, "bader_charge_e": 1.88}, "Y": {"coordination": 4.9, "bond_A": 2.23, "bader_charge_e": 1.95}, "N": {"coordination": 4.4, "bond_A": 2.035, "bader_charge_e": -2.25}}}, "gap_eV": {"r²SCAN+rVV10": 1.61, "HSE06": 2.39}}}}, "lowest_free_path_found": {"search": "PET-MAD relaxed 10 paths, towards 1 reversed state. The one that was kept, by its r²SCAN+rVV10 top, began as the route by the layered hexagonal structure, taken by single columns. It has 14 high summits in PET-MAD, of which r²SCAN+rVV10 refined 1.", "barrier_meV_per_formula_unit": {"r²SCAN+rVV10": 62.4, "r²SCAN": 62.3, "PBEsol": 54.4, "LDA": 52.9, "HSE06": 59.8}, "r²SCAN+rVV10": {"barrier_eV_per_cell": 3.0, "barrier_over_the_lowest_uniform_one": 0.69, "columns_at_the_top": {"under a fifth of the way": 7, "on their way": 4, "over four fifths of the way": 13}}, "top": {"r²SCAN+rVV10": {"a_A": 3.375, "c_A": 4.874, "c_over_a": 1.444, "mean_u": 0.5187, "least_and_most_buckling_of_a_column_A": [-0.56, 0.55], "volume_per_cation_site_A3": 24.05, "by_element": {"Al": {"bond_A": 1.916, "bader_charge_e": 2.49}, "Sc": {"coordination": 4.1, "bond_A": 2.097, "bader_charge_e": 1.88}, "Y": {"coordination": 4.3, "bond_A": 2.233, "bader_charge_e": 1.97}, "N": {"coordination": 3.7, "bond_A": 1.974, "bader_charge_e": -2.24}}}, "gap_eV": {"r²SCAN+rVV10": 2.63, "HSE06": 3.43}}}, "changes": {"from": "AlN with Sc on 33.3% of the cation sites, stress-free", "the barrier to uniform reversal by the layered hexagonal structure, in meV per formula unit": {"r²SCAN+rVV10": 8.1, "r²SCAN": 8.1, "PBEsol": 5.6, "LDA": 6.7, "HSE06": 6.8, "methods_agree_on_the_sign": "yes"}, "the barrier on the lowest free path found, in meV per formula unit": {"r²SCAN+rVV10": 2.4, "r²SCAN": 4.2, "HSE06": 2.9, "methods_agree_on_the_sign": "no"}, "the polarisation that reverses by the layered hexagonal structure, in μC/cm²": {"r²SCAN+rVV10": -9.3, "r²SCAN": -9.0, "PBEsol": -9.8, "LDA": -10.2, "methods_agree_on_the_sign": "yes"}}, "r²SCAN+rVV10_structure_at_the_top_by_the_layered_hexagonal_structure": {"cell_A": [[10.445, 0.0, 0.0], [0.0, 12.061, 0.0], [0.0, 0.0, 8.788]], "fractional_positions": {"Al": "0.9984 0.0062 0.9717; 0.1616 0.2382 0.9788; 0.9995 0.1559 0.2280; 0.9955 0.0018 0.4704; 0.1613 0.2397 0.4639; 0.9961 0.1529 0.7144; 0.1615 0.9260 0.2242; 0.9944 0.4960 0.4663; 0.9919 0.6726 0.7163; 0.1585 0.9225 0.7180; 0.3330 0.1649 0.2222; 0.5012 0.4113 0.2280; 0.5054 0.2461 0.4662; 0.3370 0.4984 0.9748; 0.5012 0.7577 0.9650; 0.5018 0.9229 0.2247; 0.5052 0.7596 0.4780; 0.5046 0.9194 0.7177; 0.8401 0.2343 0.9747; 0.6688 0.1609 0.2318; 0.6672 0.9996 0.4692; 0.8347 0.2339 0.4679; 0.6702 0.1569 0.7118; 0.8327 0.9289 0.2304; 0.6667 0.5032 0.4664; 0.8275 0.7609 0.4783; 0.6677 0.6790 0.7107; 0.8331 0.9252 0.7102", "Sc": "0.1714 0.4032 0.2230; 0.0019 0.4963 0.9771; 0.1643 0.7583 0.9672; 0.1643 0.7583 0.4780; 0.3289 0.9973 0.9744; 0.5047 0.2473 0.9801; 0.3347 0.0002 0.4698; 0.3333 0.1640 0.7212; 0.5063 0.4140 0.7145; 0.3414 0.6740 0.2211; 0.3387 0.4996 0.4669; 0.3414 0.6730 0.7233; 0.6687 0.0012 0.9741; 0.8303 0.3983 0.2284; 0.8301 0.7667 0.9632; 0.6614 0.6804 0.2343", "Y": "0.1645 0.4081 0.7211; 0.9931 0.6732 0.2284; 0.8297 0.4043 0.7177; 0.6657 0.5086 0.9772", "N": "0.9982 0.9989 0.2343; 0.1641 0.2289 0.2295; 0.0001 0.1611 0.4736; 0.1562 0.4053 0.4684; 0.9967 0.9971 0.7234; 0.1509 0.2265 0.7300; 0.0006 0.1625 0.9850; 0.1773 0.4060 0.9837; 0.9987 0.4904 0.2322; 0.1745 0.7691 0.2281; 0.9853 0.6645 0.4886; 0.1539 0.9285 0.4789; 0.9959 0.5155 0.7228; 0.1558 0.7607 0.7247; 0.9940 0.6697 0.9668; 0.1510 0.9279 0.9789; 0.3341 0.0022 0.2286; 0.5025 0.2453 0.2358; 0.3345 0.1772 0.4724; 0.5119 0.4079 0.4708; 0.3329 0.9883 0.7257; 0.5170 0.2402 0.7237; 0.3254 0.1700 0.9849; 0.4878 0.4160 0.9865; 0.3442 0.4955 0.2276; 0.4993 0.7698 0.2364; 0.3455 0.6757 0.4790; 0.5117 0.9177 0.4791; 0.3421 0.5029 0.7298; 0.5133 0.7628 0.7222; 0.3455 0.6651 0.9753; 0.4982 0.9110 0.9795; 0.6644 0.0015 0.2358; 0.8354 0.2258 0.2394; 0.6659 0.1615 0.4723; 0.8327 0.4076 0.4685; 0.6663 0.9988 0.7204; 0.8344 0.2189 0.7202; 0.6797 0.1690 0.9870; 0.8411 0.3926 0.9829; 0.6584 0.4987 0.2424; 0.8224 0.7753 0.2391; 0.6664 0.6740 0.4813; 0.8322 0.9256 0.4786; 0.6628 0.5201 0.7124; 0.8303 0.7625 0.7141; 0.6579 0.6883 0.9749; 0.8444 0.9331 0.9800"}}, "run_times": ["one route's r²SCAN+rVV10 relaxations and elastic bands in our DFT code, with starts and steps from PET-MAD (96 atoms): 533 s on 8 vCPUs (AMD EPYC).", "a search for paths with PET-MAD, and its r²SCAN+rVV10 saddles in our DFT code, 2 runs (96 atoms): 2,275 to 6,472 s each on 16 vCPUs (AMD EPYC, Intel Xeon 6975P-C).", "r²SCAN+rVV10 single points in our DFT code, with a search for lower electronic states and Bader charges (96 atoms): 754 s on 16 vCPUs (Intel Xeon Platinum 8488C).", "the phases, bands and saddle relaxed again in r²SCAN, in our DFT code, with steps from PET-MAD (96 atoms): 1,794 s on 8 vCPUs (Intel Xeon).", "r²SCAN single points in our DFT code, with a search for lower electronic states (96 atoms): 248 s on 16 vCPUs (AMD EPYC).", "the phases, bands and saddle relaxed again in PBEsol, in our DFT code, with steps from PET-MAD (96 atoms): 663 s on 8 vCPUs (Intel Xeon).", "PBEsol single points in our DFT code, with a search for lower electronic states (96 atoms): 86 s on 16 vCPUs (Intel Xeon).", "the phases, bands and saddle relaxed again in LDA, in our DFT code, with steps from PET-MAD (96 atoms): 862 s on 8 vCPUs (Intel Xeon).", "LDA single points in our DFT code, with a search for lower electronic states (96 atoms): 64 s on 16 vCPUs (Intel Xeon).", "HSE06 single points in our DFT code, with a search for lower electronic states (96 atoms): 1,072 s on 16 vCPUs (AMD EPYC 9R45).", "r²SCAN+rVV10 single points in our DFT code, with a search for lower electronic states and Berry phases (96 atoms): 304 s on 16 vCPUs (Intel Xeon 6975P-C).", "r²SCAN single points in our DFT code, with a search for lower electronic states and Berry phases (96 atoms): 531 s on 16 vCPUs (AMD EPYC 9755).", "PBEsol single points in our DFT code, with a search for lower electronic states and Berry phases (96 atoms): 62 s on 16 vCPUs (AMD EPYC).", "LDA single points in our DFT code, with a search for lower electronic states and Berry phases (96 atoms): 129 s on 16 vCPUs (Intel Xeon)."]}